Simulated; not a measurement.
{"formula": "NbAl3", "space_group": "I4/mmm", "property": "relaxed structure and ground state", "method": {"name": "r²SCAN+rVV10", "program": "dft", "in_general": "The crystal is relaxed with density functional theory in a plane-wave PAW code, using r²SCAN+rVV10, with spin. That is r²SCAN, a meta-GGA functional, with the nonlocal rVV10 term for dispersion forces. DFT starts from a learned potential's guess (PET-MAD or PET-OMat) where that lies near the starting structure, and from the starting structure too where the guess goes far. A few collinear magnetic orders are tried wherever a moment survives, and the relaxation keeps the starting symmetry unless such an order lowers it. All this is at 0 K, for perfectly ordered crystals, without zero-point energy, spin–orbit coupling or a Hubbard U."}, "structure": {"cell": {"a": 3.829, "c": 8.564}, "sites": [["Nb", "2a", 0, 0, 0], ["Al", "2b", 0, 0, 0.5], ["Al", "4d", 0, 0.5, 0.25]], "relaxed_in": "r²SCAN+rVV10", "starting_structure": "a calculated one from the Materials Project", "before_relaxation": {"space_group": "I4/mmm", "cell": {"a": 3.834, "c": 8.585}, "sites": [["Nb", "2a", 0, 0, 0], ["Al", "2b", 0, 0, 0.5], ["Al", "4d", 0, 0.5, 0.25]]}}, "values": {"volume_Å3_per_atom": 15.69, "density_g_per_cm3": 4.6, "formation_energy_eV_per_atom": -0.476, "cohesive_energy_eV_per_atom": 4.98, "band_gap_eV": 0.0, "magnetic_order": "none"}, "notes_on_the_results": {"notes": ["Relaxed NbAl₃: space group I4/mmm, 4 atoms in the primitive cell, 15.69 Å³ per atom, 4.60 g/cm³", "Neighbours: Nb has 12 Al (4 at 2.71 and 8 at 2.87 Å) [cuboctahedron]. Al1 has 4 Nb at 2.71 Å and 8 Al at 2.87 Å [cuboctahedron]. Al2 has 8 Al (4 at 2.71 and 4 at 2.87 Å) and 4 Nb at 2.87 Å [cuboctahedron]. The shortest Nb–Nb distance is 3.83 Å.", "Formation energy: −0.476 eV per atom, from bcc Nb (space group Im-3m) and fcc Al (space group Fm-3m).", "Cohesive energy: 4.98 eV per atom, from free atoms. The elements' own are Nb 6.77, Al 3.74. The calculated values leave out spin–orbit coupling, which lowers the cohesive energy of this crystal by 0.02 eV per atom, to 4.96. That estimate has only the changes in the elements' own cohesive energies.", "Magnetism: no moments survive from a start with parallel spins.", "Band gap (r²SCAN+rVV10): none, as the valence and conduction bands overlap, by at least 0.32 eV. The density of states at the Fermi level, averaged over about 0.1 eV, is 0.13 per eV per atom."]}, "run_times": {"this_calculation": ["r²SCAN+rVV10 single point, 3 runs (4 atoms): from 3 s (147 k-points, spin-polarised) to 5 s (512 k-points, spin-polarised, light settings) on 4 vCPUs (AMD EPYC), summing to 12 s.", "r²SCAN+rVV10 relaxation (4 atoms, 600 k-points, 5 steps): 11 s on 4 vCPUs (AMD EPYC).", "r²SCAN+rVV10 relaxation (4 atoms, 3,456 k-points, 4 steps): 4 s on 16 vCPUs (AMD EPYC).", "r²SCAN+rVV10 single point with band energies, 3 runs (4 atoms, 800 k-points): from 4 s (bands at 20 k-points) to 7 s (bands at 278 k-points) on 4 vCPUs (AMD EPYC), summing to 15 s.", "r²SCAN+rVV10 single point with band energies (4 atoms, 800 k-points, bands at 969 k-points): 5 s on 16 vCPUs (AMD EPYC).", "Together these used 4.9 vCPU-minutes."]}}